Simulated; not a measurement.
{"material": "amorphous Hf₀.₆Y₀.₄O₁.₈ on InP", "family": "amorphous insulators on silicon, germanium and other cubic channels", "design": {"channel": "InP", "host": "Hf", "guest": "Y", "share": 0.4, "nitrogen": 0}, "what": "band alignment of amorphous Hf₀.₆Y₀.₄O₁.₈ and InP(001), as the mean of 10 stacks", "method": "A stack is periodic, with two abrupt interfaces on InP(001), and has no native oxide, interlayer, hydrogen or fixed charge. Both of the channel's faces end in In. The insulator has just enough extra anions to take the electrons of the faces' cut bonds. The insulator was melted and quenched between the faces by the learned potential PET-MAD, with every mass set to 25 u, under restraints that keep the channel whole, its back bonds free of anions, the anions apart and the film unpolarised. Then r²SCAN relaxed it for up to about eight steps at one k-point, with the channel's inner planes held, and lined up the two sides by the potentials at their atoms. The insulator's edges are medians over 6 cells of the glass alone, which PET-MAD quenched and r²SCAN relaxed. They are from PBE0 with 1/ε∞ of exact exchange, in one snapshot of PET-MAD's zero-point and 300 K vibrations. The channel's edges are HSE06's at r²SCAN's lattice, with the valence edge raised as spin–orbit coupling raises r²SCAN's. The code is our DFT code, but for the channel's lattice and spin–orbit shift and the glass's ε∞, which are VASP's. The optical permittivity is from r²SCAN in VASP.", "check_against_measurements": {"summary": "This method failed its check, against internal photoemission from one group on 12 channels and photoemission from seven groups on silicon. Between channels, a change in the insulator's conduction edge over the channel's valence edge was 0.68 eV off (root mean square), where 0.5 was allowed and predicting no change gives 0.70. A change of insulator was 0.69 eV off for electrons, against 0.64, and 0.87 for holes, against 0.92. Without silica, both were about twice as far off as predicting no change. Against internal photoemission, the conduction edges of insulators other than silica lay 0.5 eV too low on silicon, on average, and 0.5 eV too high on germanium. Barriers for holes were 0.7 eV too high on average, and Al₂O₃'s and HfO₂'s on silicon 0.9 to 2.3 eV too high. Nine of the alloy channels weren't compared, SiGe among them. The channel's gap, which the barrier for electrons subtracts, is unchecked, as are the density, the permittivity and the bonds.", "properties": {}}, "caveats": ["The potential feels no long-range field, and it sets where the ions near the interface end up, and so the interface's dipole. Melting eight pairs again in r²SCAN moved their mean barriers by up to 0.7 eV, and the standard errors leave that out.", "A stack has a gap if r²SCAN gives it over 0.3 eV at its one k-point. The others are averaged in, and the mean is unsound if they are the majority.", "By our own rule, a cell is partly crystallised if its cations' strongest Bragg peak is over half a perfect crystal's. Glassy ones have 0.15 to 0.4 of it, and some lie between.", "The hybrid's gaps of these glasses can miss those of real films by about 2 eV either way. Silica's is 9.9 eV against a measured 8.9 (Afanas'ev and Stesmans, 2000)."], "percent_of_stacks_with_a_gap": 100.0, "channel_gap_ev": 1.329, "values": {"electron_barrier_ev": 2.725, "hole_barrier_ev": 2.173, "insulator_gap_ev": 6.228, "density_g_cm3": 7.385, "optical_permittivity": 3.933}, "standard_errors_of_sampling": {"electron_barrier_ev": 0.074, "hole_barrier_ev": 0.065, "insulator_gap_ev": 0.034, "density_g_cm3": 0.122, "optical_permittivity": 0.044}, "standard_deviation_between_stacks_ev": 0.177, "with_the_glass_edges_from": {"r2scan": {"electron_barrier_ev": 2.159, "hole_barrier_ev": 1.157}, "hse06": {"electron_barrier_ev": 2.477, "hole_barrier_ev": 1.869}, "dielectric_dependent_pbe0_at_rest": {"electron_barrier_ev": 2.859, "hole_barrier_ev": 2.269}}, "partly_crystallised_but_counted_with_the_rest": {"stacks": "0 of 10", "cells_of_the_glass": "0 of 6"}, "definitions": "The barrier for holes is the channel's valence edge less the insulator's, and that for electrons is the insulator's conduction edge less the channel's. By our own rule, the glass's valence edge passes over one filled level for every 20 anions, which in oxides usually puts it 0.2 to 0.7 eV under the highest, and with nitrogen can put it further. Its conduction edge passes over up to as many empty levels that are spread over fewer than ten atoms.", "run_times": ["r²SCAN and HSE06 on the channel's crystal in our DFT code (8 atoms): 28 s on 16 vCPUs (AMD EPYC).", "melt, quench and vibrations of the glass with PET-MAD, 6 runs (98 atoms): 840 to 2,574 s each on 4 vCPUs (AMD EPYC, Intel Xeon).", "r²SCAN relaxation of the glass in our DFT code, 6 runs (98 atoms): 110 to 1,325 s each on 16 vCPUs (AMD EPYC, Intel Xeon).", "levels of the glass in our DFT code, once with HSE06 and twice with dielectric-dependent PBE0, 6 runs (98 atoms): 412 to 1,794 s each on 16 vCPUs (AMD EPYC, Intel Xeon).", "melt and quench of the insulator on the channel with PET-MAD, 10 runs (240 atoms): 470 to 1,555 s each on 16 vCPUs (AMD EPYC, Intel Xeon).", "r²SCAN relaxation of the stack in our DFT code, 10 runs (240 atoms): 395 to 1,378 s each on 16 vCPUs (AMD EPYC, Intel Xeon)."]}